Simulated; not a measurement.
{"material": "amorphous SiO₂/largely crystalline HfO₂ with an oxide layer of V", "family": "dipole layers between amorphous silica and largely crystalline hafnia", "design": {"dopant": "V", "codopant": null, "share": 50}, "added_cations_1e14_per_cm2": {"V": 7.26}, "method": "Learned potentials made this structure. NEP89 quenched the two films, and PET-MAD relaxed them, and then, with every mass set to 25 u, melted the middle of the stack at 5000 K, held it at 3200 K for 4.5 ps, cooled it to 1400 K in 9 ps and then to 100 K, and relaxed it. r²SCAN at 500 eV (PAW, Γ point, dipole correction) then relaxed it for up to 12 steps, towards 0.12 eV/Å. Atoms tagged 0 stayed where the potentials put them, and those tagged 2 moved as one body. The undoped stacks' and crystalline oxides' values were calculated beforehand in the DFT code, with the same PAW files. A threshold shift is the vacuum step of a blank, which is the same stack with a layer of HfO₂, less this stack's.", "check_against_measurements": "This method missed its check: for six elements, differences between mean shifts were 0.32 V off, where 0.25 was allowed and predicting no change gives 0.44. That supports a large change's direction, and not its size. The other quantities are unchecked. No measured shift was compared for V.", "limits": "There is no silicon channel, gate metal or fixed charge, and the layer was put at the interface by hand. The potentials have no explicit long-range electrostatics. PET-MAD's energies favour large dipoles more than r²SCAN's do, so it probably exaggerates differences between layers. The slab's free faces can set its gap. The melt's height is fixed by an assumed volume for each oxide, which the added thickness mostly repeats.", "note": "This is one small glass. Its step scatters from glass to glass by 0.6 to 1.2 V, depending on the layer, so only the mean of many is a prediction. A state's shares are as the DFT code divides it among the atoms, and another division would give other shares.", "zero_of_the_shifts": "The blank only adds HfO₂ to HfO₂, which should shift nothing, yet its vacuum step lies 0.26 ± 0.05 V from that of the stack with no layer, for an unknown cause. So the zero of these shifts is unsure by about that much, and those from the blank were mostly more negative than the measured ones.", "threshold_shift_of_all_cells_V": {"mean": -0.254, "standard_error": 0.067, "cells": 125, "mean_from_the_stack_with_no_layer": 0.003}, "r2SCAN": {"vacuum_step_hafnia_less_silica_eV": -2.017, "slab_gap_eV": 2.299, "highest_filled_state_shares": {"O": 0.91, "Si": 0.0, "Hf": 0.05, "V": 0.04}, "lowest_empty_state_shares": {"O": 0.25, "Si": 0.0, "Hf": 0.05, "V": 0.7}, "threshold_shift_V": 0.399, "largest_force_left_eV_per_angstrom": 0.086, "dopants": {"V": {"effective_coordination_number": 3.71, "oxygen_bond_angstrom": 1.713, "share_of_its_oxygens_on_Si": 0.04, "share_of_its_oxygens_on_Hf": 0.62}}, "Si_O_Si_bridges": 47, "oxygens_on_one_Si": 2, "O_O_bonds": 0}, "structure_from_the_learned_potentials": {"cell_angstrom": [10.5, 10.5, 30.0], "elements": "O O O O Si O Si O O O O O Si O O Si Si Si O Si Si O O O Si O Si O O Si O O O Si O O O O O Si Si O O Si O O O O O Si Si O O O O O O Si Si O Si O O O Si Si O O Si O O Si O O Hf Hf O O O O O O O O O Hf Hf O Hf O Hf Hf Hf Hf O O Hf O Hf O O O O O O O O Hf Hf O Hf Hf Hf O O O Hf O O O O O O Hf O Hf O O O O O O Hf Hf O O O Hf O O O O Hf Hf O V V O O O O O O O O V V V V V O O O O O O O O V O O O", "tags": "1011000011011110101110010000111011011111000100010111010000001110010100101121121211222112121112222122121112122222112222212112111112122121111222121111111111111111111111111111", "positions_angstrom": [[4.594, 7.632, 10.283], [8.443, 6.073, 7.772], [6.367, 5.352, 12.675], [5.343, 9.95, 11.728], [9.724, 2.888, 8.253], [2.887, 0.908, 7.958], [4.263, 3.494, 6.925], [10.034, 6.24, 5.762], [0.797, 9.464, 10.014], [2.924, 9.011, 11.793], [4.219, 4.968, 6.258], [9.92, 6.583, 10.122], [3.514, 1.789, 9.214], [3.262, 5.17, 10.401], [1.065, 5.501, 11.987], [7.697, 0.242, 5.783], [1.464, 1.934, 11.631], [8.454, 5.959, 6.139], [7.412, 1.206, 11.291], [2.536, 4.84, 11.837], [5.011, 6.106, 13.326], [3.634, 6.554, 8.12], [2.22, 6.694, 5.956], [0.445, 7.947, 12.088], [1.938, 1.7, 6.871], [7.77, 4.581, 5.548], [6.352, 8.117, 6.042], [4.83, 7.526, 5.898], [7.697, 5.329, 10.204], [6.084, 0.446, 10.689], [8.283, 3.51, 11.865], [3.028, 2.708, 6.169], [8.908, 8.827, 8.956], [8.994, 5.6, 9.22], [8.655, 2.882, 7.066], [9.008, 2.093, 9.48], [4.788, 6.327, 14.905], [1.993, 0.823, 12.708], [2.233, 1.734, 10.217], [8.762, 2.157, 11.089], [7.491, 9.409, 8.426], [9.236, 10.458, 5.339], [0.541, 7.594, 7.857], [1.575, 8.503, 11.067], [6.641, 9.567, 5.31], [3.904, 3.24, 8.518], [10.012, 4.357, 8.888], [6.609, 9.88, 9.631], [6.643, 8.289, 7.625], [3.44, 6.633, 9.698], [7.754, 5.059, 11.839], [2.299, 2.493, 14.854], [7.672, 0.173, 7.417], [9.321, 9.288, 13.752], [0.144, 10.117, 7.624], [0.609, 8.67, 5.455], [5.844, 3.1, 6.754], [0.024, 8.908, 8.705], [0.727, 7.261, 6.256], [7.322, 1.73, 5.231], [10.326, 6.494, 11.711], [2.153, 3.308, 12.132], [2.046, 7.327, 10.07], [1.306, 0.767, 5.699], [0.179, 10.134, 5.994], [4.501, 8.578, 11.623], [0.671, 2.4, 7.672], [2.002, 4.483, 16.947], [3.73, 6.478, 6.523], [7.495, 7.1, 5.496], [4.896, 1.332, 9.972], [7.357, 3.101, 6.137], [5.628, 8.93, 15.348], [10.143, 1.838, 21.153], [7.446, 7.088, 24.341], [6.871, 4.162, 20.762], [5.525, 7.736, 18.632], [8.594, 1.838, 24.769], [7.481, 9.04, 20.183], [8.92, 3.59, 22.956], [4.824, 10.444, 19.038], [2.373, 4.564, 19.713], [3.343, 5.334, 24.767], [0.946, 3.585, 22.763], [0.907, 8.838, 24.722], [0.848, 0.23, 20.557], [5.787, 1.747, 17.962], [8.595, 8.836, 24.769], [3.891, 3.194, 20.144], [6.194, 3.59, 22.756], [4.886, 7.413, 16.567], [0.719, 3.453, 20.643], [0.719, 7.107, 20.648], [7.446, 3.588, 24.343], [3.349, 8.842, 24.766], [6.153, 8.84, 24.71], [4.785, 8.84, 23.236], [4.987, 8.712, 21.063], [10.037, 8.839, 23.247], [3.348, 1.839, 24.765], [10.495, 8.867, 21.133], [3.665, 3.588, 22.948], [6.72, 5.66, 19.187], [6.31, 5.912, 16.738], [2.55, 7.392, 20.288], [3.67, 7.089, 22.956], [3.565, 8.924, 17.243], [4.785, 1.84, 23.236], [7.449, 0.087, 24.342], [0.904, 1.84, 24.724], [10.037, 1.839, 23.248], [2.199, 3.587, 24.346], [6.053, 0.021, 20.62], [0.264, 3.235, 18.707], [8.918, 7.091, 22.951], [6.149, 5.339, 24.713], [2.199, 7.088, 24.347], [6.196, 7.087, 22.754], [0.948, 7.091, 22.762], [10.454, 5.304, 21.117], [3.669, 0.091, 22.949], [3.448, 6.456, 17.781], [10.076, 10.453, 19.136], [2.203, 0.088, 24.348], [10.315, 1.191, 14.695], [6.564, 7.277, 20.467], [4.95, 4.973, 21.087], [8.936, 1.615, 17.538], [5.092, 1.853, 21.14], [0.901, 5.343, 24.714], [4.637, 1.067, 16.385], [8.591, 5.341, 24.766], [4.782, 5.338, 23.238], [3.788, 8.567, 19.27], [6.153, 1.841, 24.71], [7.197, 0.992, 19.337], [8.281, 3.504, 19.323], [3.0, 0.411, 17.48], [6.734, 3.198, 16.868], [8.922, 0.088, 22.957], [0.947, 0.087, 22.767], [6.196, 0.088, 22.756], [8.416, 10.046, 18.294], [10.033, 5.342, 23.242], [3.735, 2.158, 18.412], [2.134, 5.461, 18.166], [9.584, 6.63, 17.451], [2.204, 2.079, 20.692], [7.322, 0.494, 14.491], [9.14, 9.72, 16.361], [0.58, 6.442, 18.536], [7.735, 5.783, 21.267], [2.488, 10.387, 15.324], [1.232, 1.334, 17.098], [10.228, 3.44, 16.147], [9.275, 3.166, 17.92], [9.037, 10.402, 14.823], [6.887, 4.74, 17.72], [2.96, 0.968, 14.178], [0.76, 2.2, 15.726], [3.667, 5.305, 12.887], [6.755, 0.131, 16.954], [8.67, 5.04, 17.358], [8.961, 6.001, 12.449], [8.7, 7.868, 18.18], [5.043, 7.631, 12.785], [10.315, 1.864, 11.626], [10.062, 7.023, 16.008], [5.896, 0.075, 15.379], [2.287, 10.078, 19.287], [4.642, 0.778, 13.989], [5.691, 3.509, 19.091]]}, "structure_after_r2SCAN": {"cell_angstrom": [10.5, 10.5, 30.0], "elements": "O O O O Si O Si O O O O O Si O O Si Si Si O Si Si O O O Si O Si O O Si O O O Si O O O O O Si Si O O Si O O O O O Si Si O O O O O O Si Si O Si O O O Si Si O O Si O O Si O O Hf Hf O O O O O O O O O Hf Hf O Hf O Hf Hf Hf Hf O O Hf O Hf O O O O O O O O Hf Hf O Hf Hf Hf O O O Hf O O O O O O Hf O Hf O O O O O O Hf Hf O O O Hf O O O O Hf Hf O V V O O O O O O O O V V V V V O O O O O O O O V O O O", "tags": "1011000011011110101110010000111011011111000100010111010000001110010100101121121211222112121112222122121112122222112222212112111112122121111222121111111111111111111111111111", "positions_angstrom": [[4.614, 7.621, 10.302], [8.443, 6.073, 7.772], [6.393, 5.331, 12.68], [5.359, 9.928, 11.746], [9.724, 2.888, 8.253], [2.887, 0.908, 7.958], [4.263, 3.494, 6.925], [10.034, 6.24, 5.762], [0.818, 9.434, 10.016], [2.935, 8.974, 11.814], [4.219, 4.968, 6.258], [9.928, 6.572, 10.125], [3.517, 1.787, 9.213], [3.321, 5.165, 10.44], [1.091, 5.474, 11.978], [7.697, 0.242, 5.783], [1.502, 1.926, 11.654], [8.454, 5.959, 6.139], [7.425, 1.191, 11.293], [2.572, 4.831, 11.866], [5.051, 6.079, 13.358], [3.634, 6.554, 8.12], [2.22, 6.694, 5.956], [0.463, 7.917, 12.093], [1.938, 1.7, 6.871], [7.77, 4.581, 5.548], [6.352, 8.117, 6.042], [4.83, 7.526, 5.898], [7.71, 5.311, 10.212], [6.087, 0.434, 10.698], [8.308, 3.491, 11.872], [3.028, 2.708, 6.169], [8.908, 8.832, 8.97], [8.996, 5.598, 9.217], [8.655, 2.882, 7.066], [9.035, 2.087, 9.491], [4.921, 6.274, 14.958], [2.065, 0.809, 12.723], [2.241, 1.742, 10.224], [8.787, 2.138, 11.097], [7.491, 9.409, 8.426], [9.236, 10.458, 5.339], [0.541, 7.594, 7.857], [1.59, 8.47, 11.07], [6.641, 9.567, 5.31], [3.904, 3.24, 8.518], [10.012, 4.357, 8.888], [6.596, 9.882, 9.625], [6.643, 8.289, 7.625], [3.466, 6.618, 9.704], [7.778, 5.039, 11.842], [2.4, 2.409, 14.926], [7.672, 0.173, 7.417], [9.399, 9.202, 13.813], [0.144, 10.117, 7.624], [0.609, 8.67, 5.455], [5.844, 3.1, 6.754], [0.024, 8.908, 8.705], [0.727, 7.261, 6.256], [7.322, 1.73, 5.231], [10.347, 6.466, 11.707], [2.205, 3.292, 12.164], [2.064, 7.295, 10.079], [1.306, 0.767, 5.699], [0.179, 10.134, 5.994], [4.514, 8.554, 11.645], [0.671, 2.4, 7.672], [2.146, 4.417, 17.094], [3.73, 6.478, 6.523], [7.495, 7.1, 5.496], [4.885, 1.32, 9.995], [7.357, 3.101, 6.137], [5.768, 8.856, 15.441], [10.361, 1.724, 21.293], [7.717, 6.966, 24.488], [7.067, 4.075, 20.862], [5.704, 7.645, 18.72], [8.865, 1.717, 24.915], [7.679, 8.93, 20.277], [9.191, 3.468, 23.102], [5.018, 10.348, 19.194], [2.581, 4.453, 19.849], [3.614, 5.213, 24.913], [1.217, 3.464, 22.91], [1.178, 8.716, 24.868], [1.026, 0.103, 20.675], [5.933, 1.634, 18.078], [8.866, 8.715, 24.916], [4.087, 3.067, 20.284], [6.465, 3.469, 22.903], [5.046, 7.317, 16.646], [0.937, 3.333, 20.784], [0.956, 6.987, 20.8], [7.717, 3.467, 24.489], [3.62, 8.72, 24.912], [6.424, 8.718, 24.857], [5.056, 8.719, 23.382], [5.206, 8.597, 21.192], [10.308, 8.717, 23.393], [3.619, 1.717, 24.912], [10.734, 8.75, 21.267], [3.936, 3.467, 23.095], [6.874, 5.544, 19.29], [6.473, 5.814, 16.821], [2.773, 7.273, 20.389], [3.941, 6.967, 23.102], [3.742, 8.858, 17.346], [5.056, 1.719, 23.382], [7.72, -0.034, 24.489], [1.175, 1.718, 24.87], [10.308, 1.718, 23.394], [2.47, 3.465, 24.492], [6.27, -0.085, 20.748], [0.442, 3.103, 18.853], [9.189, 6.97, 23.097], [6.42, 5.218, 24.86], [2.47, 6.967, 24.493], [6.467, 6.965, 22.901], [1.219, 6.97, 22.909], [10.698, 5.181, 21.274], [3.94, -0.03, 23.096], [3.608, 6.394, 17.869], [10.23, 10.357, 19.264], [2.474, -0.034, 24.494], [10.379, 1.118, 14.768], [6.756, 7.174, 20.563], [5.176, 4.864, 21.24], [9.096, 1.535, 17.623], [5.308, 1.738, 21.283], [1.172, 5.221, 24.861], [4.759, 0.969, 16.502], [8.862, 5.22, 24.912], [5.053, 5.216, 23.384], [3.99, 8.496, 19.374], [6.424, 1.72, 24.856], [7.377, 0.897, 19.446], [8.443, 3.401, 19.413], [3.126, 0.323, 17.571], [6.873, 3.112, 16.974], [9.192, -0.033, 23.103], [1.218, -0.034, 22.913], [6.467, -0.034, 22.903], [8.583, 9.967, 18.379], [10.304, 5.22, 23.388], [3.884, 2.028, 18.556], [2.322, 5.384, 18.317], [9.783, 6.546, 17.582], [2.42, 1.962, 20.85], [7.421, 0.417, 14.577], [9.249, 9.622, 16.429], [0.762, 6.339, 18.695], [7.958, 5.699, 21.334], [2.574, 10.308, 15.34], [1.358, 1.221, 17.173], [10.411, 3.37, 16.266], [9.467, 3.077, 18.031], [9.128, 10.311, 14.891], [7.06, 4.639, 17.805], [3.041, 0.895, 14.204], [0.87, 2.088, 15.802], [3.679, 5.301, 12.949], [6.882, 0.058, 17.055], [8.854, 4.956, 17.489], [8.99, 5.967, 12.455], [8.893, 7.788, 18.288], [5.037, 7.609, 12.827], [10.349, 1.849, 11.651], [10.308, 6.971, 16.166], [5.996, 0.006, 15.461], [2.457, 9.983, 19.387], [4.744, 0.721, 14.099], [5.858, 3.397, 19.213]]}, "run_times": ["melt and quench of 2 cells with the learned potential PET-MAD, 64 runs (172 atoms): 2,081 to 5,936 s each on 4 vCPUs (AMD EPYC, Intel Xeon).", "r²SCAN relaxation, 128 runs (172 atoms): 104 to 733 s each on 16 vCPUs (AMD EPYC, Intel Xeon).", "HSE06 single point, 4 runs (172 atoms): 557 to 805 s each on 16 vCPUs (AMD EPYC)."]}